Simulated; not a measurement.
{"formula": "Ag2In2Se3S", "space_group": "C2", "property": "point defect", "of": {"defect": "S vacancy"}, "method": {"name": "DD-RSH-CAM supercell at one k-point, with the atoms held where r²SCAN+rVV10 left them after a search in PBEsol, and corrected for its size", "program": "VASP 6.6.1, with our DFT code for the band gap and the permittivities, and pydefect 0.10.1 for the correction", "known_error": "Seven anion vacancies' levels were 0.2 eV from measured ones on average."}, "notes": ["Charges from +2 to −2 were calculated, in a supercell of 48 atoms whose images lie 11.3 Å apart. There, at one mean-value k-point, away from Γ, VASP relaxed 13 defect structures with PBEsol, and then, with r²SCAN+rVV10, the best at each charge that the defect held. A relaxation stops, often at its first step in the second functional, once it is predicted to gain under 4 meV more in the first or 8 meV in the second, and that gain is counted. One that runs out of steps may have up to 50 meV left. The size correction (after Kumagai and Oba) uses a static permittivity of 10.5 to 11.5 by axis.", "The remaining notes are on the crystal's structure and ground state.", "r²SCAN+rVV10 puts Cu's and Ag's filled d levels too high, so such a compound's gap is typically 0.6 to 1.1 eV too narrow, and can close."], "structure": {"cell": {"a": 13.032, "b": 6.131, "c": 5.966, "beta": 117.44}, "sites": [["Ag", "4c", 0.1118, 0, 0.8065], ["In", "4c", 0.1266, 0.5084, 0.3721], ["Se", "2a", 0, 0.7637, 0], ["Se", "4c", 0.2403, 0.2386, 0.2365], ["S", "2b", 0, 0.292, 0.5]], "relaxed_in": "r²SCAN+rVV10", "starting_structure": "a calculated one, made by putting other elements into a structure from the Materials Project or the Crystallography Open Database and relaxing it with the learned potential PET-OMat"}, "values": {"host_band_gap_eV": 1.55, "stable_charges": [2, 0], "transition_levels": [{"charges": "+2/0", "above_valence_band_eV": 0.57, "below_conduction_band_eV": 0.98}]}, "ground_state": {"method": "r²SCAN+rVV10", "program": "our DFT code", "energy_above_hull_meV_per_atom": 2, "magnetic_order": "none"}, "notes_on_the_results": {"notes": ["VASP then ran DD-RSH-CAM on five of the defect's structures and on the perfect cell, with the atoms held. Those are the states that were stable in r²SCAN or might become so, and the hybrid hasn't tested any other charge. The valence-band top is the perfect cell's highest level, moved by r²SCAN's step from its k-point to the true top, and the gap of 1.5 eV is DD-RSH-CAM's by our DFT code. DD-RSH-CAM's share of exact exchange falls from 100% at short range to 13% at long range, which is the inverse of the crystal's electronic permittivity, and is half way between at 0.4 Å.", "As the Fermi level rises through the gap, the defect's charge goes from +2 to 0. (+2/0) lies 0.57 eV above the valence-band top and 0.98 eV below the conduction-band bottom. It takes more than one electron at once (negative U), and there the charge +1 lies at most 0.57 eV higher (as 0 with a free hole). No negative state was found to be stable in the gap (though the crossing (0/−1) lies only 0.01 eV inside the conduction band).", "Counting from the valence-band top, the study from r²SCAN+rVV10's energies, in HSE06's gap of 1.2 eV, has (+2/0) at 0.20 eV. That puts (+2/0) 0.97 eV below HSE06's conduction-band bottom.", "At a charge of +2, its 2 nearest Ag (at first 2.49 Å away) move about 0.95 Å outwards, and its 2 nearest In (at first 2.50 Å away) move about 0.85 Å outwards. At a charge of 0, its 2 nearest Ag (at first 2.49 Å away) move about 0.7 Å inwards, and its 2 nearest In (at first 2.50 Å away) move about 0.5 Å inwards."]}, "run_times": {"this_property": ["Our DFT code, r²SCAN DFPT permittivity and Born charges with their ground state (8 atoms, 200 k-points, further k-points of its own for the field's response): 90 s on 16 vCPUs (AMD EPYC).", "Our DFT code, RPA@r²SCAN dielectric matrix at one q-point with its ground state (8 atoms, 4 k-points, 883 empty bands, 150 eV screening cutoff): 19 s on 16 vCPUs (AMD EPYC).", "Our DFT code, DD-RSH-CAM single point (8 atoms, 75 k-points): 88 s on 16 vCPUs (AMD EPYC).", "Our DFT code, r²SCAN single point, 2 runs (8 atoms): 6 s (50 k-points) and 24 s (200 k-points) on 4 vCPUs (AMD EPYC).", "Our DFT code, r²SCAN single point with band energies (8 atoms, 135 k-points, bands at 179 k-points): 15 s on 16 vCPUs (AMD EPYC).", "Our DFT code, r²SCAN single point with band energies, 2 runs (8 atoms): 18 s (135 k-points, bands at 5 k-points) and 23 s (5×5×5 k-mesh, bands at 4 k-points) on 4 vCPUs (AMD EPYC).", "Our DFT code, HSE06 single point (8 atoms, 75 k-points): 78 s on 16 vCPUs (AMD EPYC).", "Our DFT code, r²SCAN DFPT Γ-point phonons, permittivity and Born charges with their ground state (8 atoms, 200 k-points, further k-points of its own for the field's response): 2.3 min on 16 vCPUs (AMD EPYC).", "pydefect, finite-size charge corrections, 18 runs: 2 to 3 s each on 4 vCPUs (AMD EPYC), summing to 42 s.", "Its runs, timed or not, include those on the perfect crystal, and the semilocal search for the defect's structures."]}}